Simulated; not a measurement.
{"formula": "Li2GeO3", "space_group": "Cmc2_1", "property": "the optical frequencies, with the atoms that move in each", "method": {"name": "lattice dynamics at Γ, starting from the crystal as relaxed in vdW-DF2", "program": "VASP 6.6.1", "run_in": "vdW-DF2", "as_run": ["VASP calculated the vibrations at Γ from displacements in vdW-DF2, for the relaxed crystal."], "in_general": "The harmonic frequencies at the zone centre of the primitive cell are calculated in the ground state's own method and magnetic order, for a metal or an insulator. They leave out the longitudinal shift, anharmonicity and the rest of the zone, so they can't show that a crystal is stable. Against 15 or more crystals' measurements, r²SCAN's and HSE06's highest frequency was typically 2 or 3% off, more if soft. Our DFT code gives the force constants, or VASP the forces on displaced atoms, from which our own scripts take them. The scripts impose the crystal's symmetry and the acoustic sum rule, and find the modes."}, "notes": ["VASP calculated the vibrations at Γ from displacements in vdW-DF2, for the relaxed crystal."], "values": {"lowest_optical_vibration_at_Γ_in_cm⁻¹": 147, "highest_vibration_at_Γ_without_the_longitudinal_shift_in_cm⁻¹": 727}, "structure": {"cell": {"a": 9.718, "b": 5.55, "c": 5.017}, "sites": [["Li", "8b", 0.1756, 0.1582, 0], ["Ge", "4a", 0, 0.3191, 0.4867], ["O", "4a", 0, 0.3615, 0.8585], ["O", "8b", 0.1554, 0.1787, 0.391]], "relaxed_in": "vdW-DF2", "starting_structure": "a measured one from the Crystallography Open Database"}, "notes_on_the_results": {"notes": ["Optical vibrations at Γ in cm⁻¹, each with the element that has the largest share of its kinetic energy: 147 (63% Ge), 164 (55% Ge), 232 (87% O), 239 (74% Ge), 244 (84% O), 246 (40% O), 274 (53% O), 287 (65% O), 292 (77% O), 307 (61% O), 325 (68% Li), 346 (79% Li), 347 (52% Li), 352 (50% O), 373 (71% O), 376 (63% O), 382 (59% O), 416 (65% Li), 433 (78% Li), 440 (85% Li), 446 (74% O), 471 (75% Li), 475 (92% Li), 476 (85% Li), 478 (91% Li), 484 (72% Li), 511 (76% O), 585 (95% O), 625 (89% O), 704 (96% O), 724 (91% O), 727 (79% O), 727 (79% O). In a polar crystal these are the transverse frequencies.", "Each element's frequency in cm⁻¹, if one of its atoms moved in every primitive cell, all in step, with the other atoms held, as a root mean square over sites and directions: Li 403, Ge 327 and O 464. The root mean square of all the frequencies at Γ, with the three acoustic ones as zero, is 424 cm⁻¹."]}, "run_times": {"this_calculation": ["VASP, vdW-DF2 forces in one displaced cell for Γ phonons, 20 runs (12 atoms, 72 k-points): 69 s to 2.7 min each on 16 vCPUs, summing to 39 min."]}}